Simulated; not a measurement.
{"formula": "Y4AlN3", "space_group": "P6_3/mmc", "property": "pair of antisites", "of": {"defect": "Al and Y on each other's sites", "charge": 0}, "method": {"name": "r²SCAN supercell, relaxed in a fixed cell", "program": "dft", "known_error": "It wasn't checked against measurement; in our tests larger cells changed it by up to 0.52 eV, and may change it by more where the two atoms aren't neighbours or leave their sites."}, "notes": ["An element's sites are numbered in the order in which the structure lists them."], "values": {"energy_to_exchange_two_nearby_atoms_eV": null}, "structure": {"cell": {"a": 3.478, "c": 26.678}, "sites": [["Y", "4e", 0, 0, 0.1555], ["Y", "4f", "1/3", "2/3", 0.0517], ["Al", "2c", "1/3", "2/3", 0.25], ["N", "2a", 0, 0, 0], ["N", "4f", "1/3", "2/3", 0.6078]], "relaxed_in": "r²SCAN", "starting_structure": "a calculated one from the Open Quantum Materials Database"}, "ground_state": {"method": "r²SCAN", "program": "dft", "energy_above_hull_meV_per_atom": 86, "magnetic_order": "none"}, "notes_on_the_results": {"notes": ["Its energy isn't settled. Of the 76 atoms over 5.3 Å away, it moves 3 by more than the 0.5 Å that is allowed. The largest such move is Al's 0.73 Å, so the supercell may be too small for it, or the crystal unstable. The crystal itself has a lower form, into which the defect lets it relax. With both atoms back on their own sites, the supercell of 112 atoms relaxes to 5 meV per atom under the crystal, or 0.56 eV in all. There Al has moved furthest, by 0.75 Å, and to within 0.1 Å the space group is Pm. In a metal, so small a gain may come from the sampling of k-points. In a supercell of 112 atoms that repeats every 9.2 Å, the calculation gave 2.32 eV for the exchange of Al–Y1 (3.22 Å). The swap is set against the supercell relaxed without it, which lies 0.56 eV under the undistorted crystal. A lone swap's energy in this crystal may be very different, so nothing here counts as a value. A learned potential (PET-OMat) finds the crystal itself ready to distort, as DFT does, so DFT started from the undistorted crystal. Other minima weren't looked for, and one may be lower."]}, "run_times": {"this_property": ["Choice of a supercell: 1 s on 16 vCPUs (Intel Xeon).", "The learned potential PET-OMat, relaxations of a supercell with an antisite pair (112 atoms, 2 defect positions): 43 s on 16 vCPUs (Intel Xeon).", "r²SCAN relaxation in a fixed cell, 3 runs (112 atoms, 9 k-points): from 2.0 min (8 steps) to 3.5 min (10 steps) on 16 vCPUs (AMD EPYC), summing to 8.0 min.", "r²SCAN single point (16 atoms, 1,029 k-points): 93 s on 16 vCPUs (AMD EPYC).", "r²SCAN single point (16 atoms, 63 k-points): 42 s on 4 vCPUs (Intel Xeon Platinum 8488C).", "r²SCAN single point (112 atoms, 147 k-points): 12 min on 32 vCPUs (AMD EPYC).", "r²SCAN single point (112 atoms, 147 k-points): 22 s on one H100 GPU.", "Together these used 9.3 vCPU-hours and 22 s of an H100.", "Its runs, timed or not, include those on the perfect crystal."]}}